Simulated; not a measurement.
{"formula": "Ca3N2", "space_group": "R-3c", "property": "point defect", "of": {"defect": "Si on N's site"}, "method": {"name": "HSE06 supercell at one k-point, with the atoms held where r²SCAN left them after a search in PBEsol, and corrected for its size", "program": "VASP 6.6.1, with our DFT code for the band gap and the permittivities, and pydefect 0.10.1 for the correction"}, "notes": ["Charges from +3 to −1 were calculated, in a supercell of 60 atoms whose images lie 10.9 Å apart. There, at one mean-value k-point, away from Γ, VASP relaxed 18 defect structures with PBEsol, and then, with r²SCAN, the best at each charge that the defect held. A relaxation stops, often at its first step in the second functional, once it is predicted to gain under 4 meV more in the first or 8 meV in the second, and that gain is counted. One that runs out of steps may have up to 50 meV left. The size correction (after Kumagai and Oba) uses a static permittivity of 13 to 20 by axis.", "VASP then ran HSE06 on six of the defect's structures and on the perfect cell, with the atoms held. Those are the states that were stable in r²SCAN or might become so, and the hybrid hasn't tested any other charge. The valence-band top is the perfect cell's highest level, moved by r²SCAN's step from its k-point to the true top, and the gap of 1.7 eV is HSE06's by our DFT code.", "Each charge's spin was chosen at a k-point that splits degenerate levels, and in PBEsol unless another came close there, so a higher one may be the true one. Only the nearest neighbours are listed, so longer bonds may be left out.", "The remaining notes are on the crystal's structure and ground state.", "A real form can lie above another if it is made at high pressure or temperature. DFT can also misrank two forms, as r²SCAN puts rutile above anatase, and hcp Co above bcc.", "The gap in r²SCAN is typically 20 to 30% too narrow, by our tests."], "caution": "Some of these results are doubtful; see the notes after them.", "structure": {"cell": {"a": 6.162, "c": 16.507}, "sites": [["Ca", "18e", 0.2991, 0, 0.25], ["N", "12c", 0, 0, 0.1461]], "relaxed_in": "r²SCAN", "starting_structure": "a calculated one from the Materials Project"}, "values": {"host_band_gap_eV": 1.72, "stable_charges": [3, 2, 1, 0, -1], "transition_levels": [{"charges": "+3/+2", "above_valence_band_eV": 0.45, "below_conduction_band_eV": 1.26}, {"charges": "+2/+1", "above_valence_band_eV": 0.48, "below_conduction_band_eV": 1.24}, {"charges": "+1/0", "above_valence_band_eV": 0.62, "below_conduction_band_eV": 1.1}, {"charges": "0/-1", "above_valence_band_eV": 1.13, "below_conduction_band_eV": 0.59}]}, "ground_state": {"method": "r²SCAN", "program": "our DFT code", "energy_above_hull_meV_per_atom": 17, "magnetic_order": "none"}, "notes_on_the_results": {"notes": ["As the Fermi level rises through the gap, the defect's charge goes from +3 to +2, then +1, then 0, then −1. (+3/+2) lies 0.45 eV above the valence-band top and 1.26 eV below the conduction-band bottom. (+2/+1) lies 0.48 eV above the valence-band top and 1.24 eV below the conduction-band bottom. (+1/0) lies 0.62 eV above the valence-band top and 1.10 eV below the conduction-band bottom. (0/−1) lies 1.13 eV above the valence-band top and 0.59 eV below the conduction-band bottom.", "Counting from the valence-band top, the study from r²SCAN's energies, in the same gap, has (+3/+1) at 0.43 eV; (+1/0) at 0.73 eV; (0/−1) at 1.19 eV.", "At a charge of −1, it has 6 Ca at 2.70 to 3.07 Å, where N had 6 Ca at 2.40 to 2.52 Å, and lies 0.7 Å off the site. At a charge of 0, with one unpaired electron and 43% of the atoms' spin on one Si, it has 6 Ca at 2.69 to 3.12 Å, where N had 6 Ca at 2.40 to 2.52 Å, and lies 0.7 Å off the site. At a charge of +1, with two unpaired electrons and 39% of the atoms' spin on one Si, it has 6 Ca at 2.74 to 3.14 Å, where N had 6 Ca at 2.40 to 2.52 Å, and lies 0.7 Å off the site. At a charge of +2, with one unpaired electron and 58% of the atoms' spin on one Si and one N, it has 1 N at 1.85 Å and 3 Ca at 2.67 to 2.71 Å, where N had 6 Ca at 2.40 to 2.52 Å (of which 3 Ca are now 2.88 to 3.02 Å away), and lies 0.8 Å off the site, and one N atom has moved 0.8 Å towards the defect's site. At a charge of +3, it has 1 N at 1.76 Å and 1 Ca at 2.67 Å, where N had 6 Ca at 2.40 to 2.52 Å (of which 5 Ca are now 2.78 to 3.44 Å away), and lies 1.1 Å off the site, and 2 Ca atoms have moved 0.9 to 1.1 Å away from the defect's site.", "The charges +2 and +1 are stable by 0.07 eV at most, which is within this method's error, so they may not all be stable.", "The remaining notes are on the crystal's structure and ground state.", "The crystal lies 17 meV per atom above another structure of this formula, one from the Materials Project in space group Ia-3."], "on_the_method": {"known_error": "Only two deep acceptors' levels were checked, which were 0.06 and 0.13 eV deeper than measured."}}, "run_times": {"this_property": ["Our DFT code, r²SCAN single point (10 atoms, 4×4×4 k-mesh): 5 s on 4 vCPUs (Intel Xeon 6975P-C).", "Our DFT code, HSE06 single point with band energies (10 atoms, 108 k-points, bands at 1 k-point): 48 s on 16 vCPUs (Intel Xeon).", "Our DFT code, r²SCAN single point with band energies (10 atoms, 100 k-points, bands at 4 k-points): 6 s on 4 vCPUs (Intel Xeon).", "Our DFT code, r²SCAN DFPT Γ-point phonons, permittivity and Born charges with their ground state (10 atoms, 5×5×5 k-mesh, further k-points of its own for the field's response): 27 s on 16 vCPUs (AMD EPYC).", "pydefect, finite-size charge corrections, 31 runs: 2 to 4 s each on 4 vCPUs, summing to 87 s.", "Its runs, timed or not, include those on the perfect crystal, and the semilocal search for the defect's structures."]}}